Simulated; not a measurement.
{"formula": "MgHgS2", "space_group": "P3m1", "property": "surface energy and band edges", "of": {"face": "(0 1 -1 1)", "terminations": ["Mg, with S at 0.72 Å beneath it as cut", "Hg, with S at 1.49 Å beneath it as cut"]}, "method": {"name": "r²SCAN on a slab", "program": "dft"}, "notes": ["The cut breaks 6.4 Hg–S (2.55 to 2.56 Å) and 3.2 Mg–S (2.47 Å) bonds per nm², for the two new faces together.", "The slab's two sides differ, so its energy and stress are their means, and any pair of numbers is in the order of the terminations.", "The slab is bare and stoichiometric. A learned potential (PET-OMat) chose its cut.", "The values leave out spin–orbit coupling."], "caution": "Some of these results are doubtful; see the notes after them.", "structure": {"cell": {"a": 4.108, "c": 6.66}, "sites": [["Mg", "1a", 0, 0, 0], ["Hg", "1b", "1/3", "2/3", 0.4892], ["S", "1a", 0, 0, 0.6309], ["S", "1b", "1/3", "2/3", 0.105]], "relaxed_in": "r²SCAN", "starting_structure": "a calculated one from the Open Quantum Materials Database", "slab": {"atoms": 56, "thickness_A": 22.0, "surface_cell": {"a": 7.83, "b": 8.22, "gamma": 74.8}}}, "values": {"mean_surface_energy_J_per_m2": null, "ionisation_energy_eV": null, "electron_affinity_eV": null}, "ground_state": {"method": "r²SCAN", "program": "dft", "energy_above_hull_meV_per_atom": 40, "magnetic_order": "none"}, "notes_on_the_results": {"notes": ["As cut, the slab has an electric field inside, from a polar cut or from charge that passes between its sides, and it wasn't relaxed. Another termination of this face needn't have one. Such a field tilts a slab's levels, and makes its energy depend on its thickness. So its figures are unreliable, and none is given as a value.", "The remaining notes are on the crystal's structure and ground state.", "Another structure of this formula, one from Alexandria in space group Pna2_1, lies 5 meV per atom below the crystal.", "Without spin–orbit coupling, a narrow gap in r²SCAN of a compound of Sb, Te, Hg or Tl can be too wide as well as too narrow."], "on_the_method": {"known_error": "None applies, since it gives no value."}}, "run_times": {"this_property": ["The learned potential PET-OMat, first guess at the structure, which DFT may not use (4 atoms): 11 s on 4 vCPUs (AMD EPYC).", "The learned potential PET-OMat, screening and relaxations of candidate slabs, 4 runs (at most 128 atoms): from 42 s (1 face) to 2.1 min (12 faces) on 16 vCPUs, summing to 4.8 min.", "r²SCAN relaxation in a fixed cell, 6 runs (cell with vacuum): from 16 s (28 atoms, 9 k-points, 6 steps) to 84 s (40 atoms, 9 k-points, 8 steps) on 16 vCPUs, summing to 3.8 min.", "r²SCAN single point, 15 runs: from 11 s (4 atoms, 120 k-points) to 1.9 min (28 atoms, 15 k-points, cell with vacuum) on 4 vCPUs (Intel Xeon), summing to 10 min.", "r²SCAN single point, 15 runs: from 19 s (8 atoms, 1,029 k-points) to 4.2 min (56 atoms, 49 k-points, cell with vacuum) on 16 vCPUs, summing to 24 min.", "r²SCAN single point with band energies, 3 runs (cell with vacuum): from 13 s (24 atoms, 20 k-points, bands at 26 k-points) to 87 s (40 atoms, 12 k-points, bands at 20 k-points) on 16 vCPUs, summing to 2.3 min.", "r²SCAN single point with band energies, 2 runs (4 atoms, bands at 1 k-point): 6 s (100 k-points) and 9 s (196 k-points) on 4 vCPUs (Intel Xeon).", "HSE06 single point, 4 runs: from 14 s (16 atoms, 6 k-points, cell with vacuum) to 49 s (28 atoms, 4 k-points, cell with vacuum) on 16 vCPUs, summing to 1.8 min.", "Together these used 11 vCPU-hours.", "These runs were for 8 cuts of its faces together."]}}